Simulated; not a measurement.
{"formula": "K2GaSb2", "space_group": "Pnma", "property": "band gap", "method": {"name": "HSE06, without phonons or spin–orbit coupling, but for the values that name the coupling", "program": "dft", "known_error": "In our tests on 150 semiconductors to which it gave 1 to 4 eV, HSE06 missed the measured gap by 0.3 eV on average, and was up to about 1 eV too narrow in ionic ones."}, "notes": ["HSE06's band edges were sought on its k-mesh, at points where the ground state's bands lie at or near their edges, and where its own levels pointed to a narrower gap. So a place that symmetry doesn't fix is usually taken from those bands, and is only rough.", "The change that spin–orbit coupling makes to the gap is from HSE06 made self-consistent with it.", "Coordinates of k are in the reciprocal axes of the conventional cell."], "structure": {"cell": {"a": 15.055, "b": 10.28, "c": 9.085}, "sites": [["K", "8d", 0.0159, 0.0275, 0.2269], ["K", "8d", 0.2338, 0.5299, 0.5906], ["Ga", "4c", 0.0941, 0.25, 0.5843], ["Ga", "4c", 0.3209, 0.25, 0.7766], ["Sb", "4c", 0.1517, 0.25, 0.8501], ["Sb", "4c", 0.2016, 0.25, 0.3646], ["Sb", "4c", 0.3714, 0.25, 0.504], ["Sb", "4c", 0.4309, 0.25, 0.9984]], "relaxed_in": "r²SCAN+rVV10", "starting_structure": "a calculated one from the Materials Project"}, "values": {"band_gap_eV": 1.58, "gap_type": "indirect", "valence_top_at": "zone-boundary point k = (0, 0.5, 0.5)", "conduction_bottom_at": "Γ", "least_direct_gap_eV": 1.64, "least_direct_gap_at": "near k = (0.1, 0.06, 0.06)", "band_gap_with_spin_orbit_eV": 1.57, "least_direct_gap_with_spin_orbit_eV": 1.62}, "ground_state": {"method": "r²SCAN+rVV10", "program": "dft", "energy_above_hull_meV_per_atom": 0, "band_gap_eV": 1.24, "band_gap_with_spin_orbit_eV": 1.23, "magnetic_order": "none"}, "run_times": {"this_property": ["HSE06 single point with band energies, 2 runs (40 atoms, 4 k-points): 61 s (bands at 2 k-points) and 2.0 min (bands at 7 k-points) on 32 vCPUs (Intel Xeon).", "HSE06+SOC single point with band energies (40 atoms, 4 k-points, bands at 2 k-points): 7.9 min on 32 vCPUs (Intel Xeon).", "Together these used 5.8 vCPU-hours."]}}